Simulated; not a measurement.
{"formula": "Pb2OF2", "space_group": "P4_2/nmc", "property": "lattice thermal conductivity", "of": {"temperature_K": 600}, "method": {"name": "the phonons' Boltzmann equation with three-phonon, four-phonon and isotope scattering, and wave-like tunnelling between branches, on forces from r²SCAN", "program": "The DFT code, phono3py 4.13 and FourPhonon 1.3, with our own scripts for the force constants", "known_error": "In our tests near 300 K, some in PBEsol, crystals that were too anharmonic for this method or had imaginary modes came out at 0.3 to 4 times the measured value."}, "notes": ["Wavevectors q are in the reciprocal axes of the conventional cell.", "The vibrations are calculated without spin–orbit coupling, which can shift them with such heavy atoms.", "The remaining notes are on the crystal's structure and ground state.", "The gap in r²SCAN is typically 20 to 30% too narrow, by our tests.", "With spin–orbit coupling a gap in r²SCAN is usually too narrow, so it needn't be nearer the real one than the gap without."], "caution": "Some of these results are doubtful; see the notes after them.", "values": {"conductivity_W_per_m_K": null}, "structure": {"origin_choice": 2, "cell": {"a": 8.199, "c": 5.726}, "sites": [["Pb", "8g", 0.25, 0.0263, 0.0575], ["O", "4d", 0.25, 0.25, 0.3362], ["F", "8f", 0.5387, 0.4613, 0.25]], "relaxed_in": "r²SCAN", "starting_structure": "a measured one from the Crystallography Open Database"}, "ground_state": {"method": "r²SCAN", "program": "dft", "energy_above_hull_meV_per_atom": 0, "magnetic_order": "none"}, "notes_on_the_results": {"notes": ["The conductivity isn't settled, since in displacements as large as thermal motion's at 600 K the cubic forces are 30.3% of the harmonic ones, and we trust force constants of the lattice at rest only up to 30%. The fitted force constants give no imaginary phonon.", "Its phonons' widths are on average 35.3% of their frequencies, counting none as over 100%, where we trust this perturbation theory only up to 8%. Without four-phonon scattering, whose calculated rates are unsure once they are so high, the mean width would be 20.4%. The solution itself came to 0.79 W/(m K), as a mean over directions. That and the figures below may be far off, and count as no values. In our tests, crystals that were too anharmonic mostly came out at 0.4 to 0.9 times their measured conductivities, but CuI at 4 times. The force constants were fitted to the forces in 64 randomly displaced supercells, with Born charges found by perturbation theory with r²SCAN.", "By direction, the solution came to 0.71 W/(m K) in the plane of a and b, and 0.94 along c.", "The heat capacity is 2.11 MJ/(m³ K). In displacements as large as classical thermal motion's, the cubic forces are 30% of the harmonic ones. The strongest bonds set that figure, which says little of a loosely held atom. Over all the modes, most of which carry little heat, the phonons' widths are on average 35.3% of their frequencies, and would be 20.4% without four-phonon scattering. Four-phonon collisions make 26% of the scattering of those that carry the heat.", "Half of the heat is carried by phonons below 25 cm⁻¹, and nine tenths below 375, in a spectrum that reaches 495. Half is carried by free paths of over 6.1 nm, in modes that hold 0.76% of the heat capacity. Half is carried by phonons that are faster than 1.6 km/s, and half by those that live longer than 4.3 ps. These medians follow whichever modes still carry the heat, so more scattering can raise them.", "By frequency, in steps of 50 cm⁻¹ from zero, the shares of the heat are 72, 5, 1, 2, 2, 1, 4, 6 and 5%, with 2% above 450. By branch, counted from the lowest at each wavevector, the first 6 carry 22, 27, 20, 3, 1 and 0%, and the other 54 together 27%.", "These are the 8 modes with the largest shares of the heat on this mesh of 441 wavevectors, each with its number of equivalent wavevectors, its frequency, speed and lifetime, and their joint share: branch 2 at q = (1/7, 0, 0), ×4, 10 cm⁻¹, 1.6 km/s, 46 ps, 5.7%; branch 3 at q = (1/7, 0, 1/9), ×8, 22 cm⁻¹, 2.5 km/s, 6.6 ps, 3.8%; branch 3 at q = (1/7, 0, 0), ×4, 15 cm⁻¹, 2.4 km/s, 13 ps, 3.6%; branch 2 at q = (1/7, 0, 1/9), ×8, 15 cm⁻¹, 1.7 km/s, 14 ps, 3.6%; branch 3 at q = (0, 0, 1/9), ×2, 20 cm⁻¹, 2.9 km/s, 15 ps, 3.6%; branch 1 at q = (1/7, 0, 1/9), ×8, 12 cm⁻¹, 1.4 km/s, 17 ps, 3.1%; branch 1 at q = (1/7, 0, 0), ×4, 8 cm⁻¹, 1.3 km/s, 30 ps, 2.5%; branch 2 at q = (1/7, 1/7, 1/9), ×8, 18 cm⁻¹, 1.6 km/s, 11 ps, 2.3%. The modes nearest Γ also stand for the longer waves that the mesh misses, so their shares, and those of the lowest frequencies, depend on the mesh. The four-phonon rates are sampled at random, so the lifetime and share of a mode that is scattered mostly that way can be far off.", "It would be 17% higher without four-phonon scattering, the same with one isotope of each element, and the same by relaxation times. Tunnelling between modes gives 55% of it, or 0.43 W/(m K), which is left out of the shares of the heat above. Our own correction for the longest sound waves, which phono3py's mesh samples poorly, gives 6% of the conductivity. In grains of 100 nm, whose walls scatter every phonon, it is 0.74 W/(m K), or 94% as much. That includes 0.43 W/(m K) of tunnelling, which was calculated again with the walls' scattering added to the modes' widths. Of the heat in those grains, tunnelling aside, half is carried below 28 cm⁻¹ and nine tenths below 386, and the lowest three branches carry 64%. With tunnelling, the conductivity within such a grain is 0.67 W/(m K) along a, 0.67 along b and 0.89 along c. Tunnelling isn't calculated again for the mean values without four-phonon scattering and with one isotope of each element, but is held at 0.43 W/(m K).", "By the fitted force constants, the lowest optical mode at Γ is 30 cm⁻¹, moving the atoms mostly perpendicular to c, with 84% of its kinetic energy on Pb and 16% on F; and the lowest mode of the waves that double the cell, at X, is 27 cm⁻¹, moving the atoms mostly along c, with 90% of its kinetic energy on Pb. Under 40 cm⁻¹ the fit can be off by tens of cm⁻¹, and can hide a weak instability. A mode can be low because its atoms are heavy, so these shares needn't show which atom is held most loosely.", "At 600 K its phonons are strongly damped. Heat then also shifts their frequencies, which is left out, and can change the value by a third or more.", "A separate calculation of its harmonic spectrum, by frozen waves, found no imaginary mode at its own wavevectors.", "The remaining notes are on the crystal's structure and ground state.", "Learned potentials relaxed some other structures of this formula and put them higher, and DFT didn't calculate them, so one may still be lower."]}, "run_times": {"this_property": ["Drawing of randomly displaced supercells: 1 s on 4 vCPUs (Intel Xeon).", "r²SCAN single point, 68 runs: from 9 s (60 atoms, 4 k-points) to 42 s (100 atoms, 2×2×2 k-mesh) on 16 vCPUs, summing to 20 min.", "r²SCAN DFPT permittivity and Born charges with their ground state (20 atoms, 24 k-points, further k-points of its own for the field's response): 17 s on 16 vCPUs (AMD EPYC).", "phono3py and FourPhonon, phonon Boltzmann transport with three-phonon scattering and randomly sampled four-phonon processes, after a fit of force constants to given forces (20 atoms, 441 three-phonon q-points): 3.7 min on 16 vCPUs (AMD EPYC).", "Together these used 6.3 vCPU-hours."]}}